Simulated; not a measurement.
{"formula": "CdS2O6F2", "space_group": "P-3", "property": "spin–orbit splittings at the band edges", "method": {"name": "r²SCAN with spin–orbit coupling", "program": "dft", "known_error": "In our tests on 11 semiconductors with no atom heavier than tellurium, r²SCAN's split-off energies were typically 5% under the measured ones (in Carrier and Wei, arXiv:cond-mat/0403409), while its gaps are usually too narrow, and its spin splittings have had only one test against measurement (Sakano et al., arXiv:1205.3005)."}, "notes": ["The bands, and so the gap, were made self-consistent with spin–orbit coupling, with no atom moved.", "The crystal has an inversion, which with time reversal keeps every level twofold, so no band's spins are split.", "The remaining notes are on the crystal's structure and ground state.", "The gap in r²SCAN+rVV10 is typically 20 to 30% too narrow, by our tests."], "values": {"r²SCAN_gap_without_the_coupling_eV": 5.29, "r²SCAN_gap_with_the_coupling_eV": 5.29, "valence_top_at": "L", "conduction_bottom_at": "Γ", "valence_spin_splitting_meV": 0, "valence_spin_splitting_coefficient_α_eV_Å": 0, "conduction_spin_splitting_meV": 0, "conduction_spin_splitting_coefficient_α_eV_Å": 0}, "structure": {"cell": {"a": 5.129, "c": 6.888}, "sites": [["Cd", "1a", 0, 0, 0], ["S", "2d", "1/3", "2/3", 0.2423], ["O", "6g", 0.0651, 0.3865, 0.1927], ["F", "2d", "1/3", "2/3", 0.4685]], "relaxed_in": "r²SCAN+rVV10", "starting_structure": "a calculated one from the Alexandria database"}, "ground_state": {"method": "r²SCAN+rVV10", "program": "dft", "energy_above_hull_meV_per_atom": 0, "magnetic_order": "none"}, "notes_on_the_results": {"notes": ["Without the coupling, neither edge is a threefold level that lies clear of the other bands, so no split-off energy is given."]}, "run_times": {"this_property": ["r²SCAN single point (11 atoms, 72 k-points): 8 s on 4 vCPUs (Intel Xeon Platinum 8488C).", "r²SCAN single point (11 atoms, 288 k-points): 6 s on 16 vCPUs (AMD EPYC).", "r²SCAN single point with band energies, 2 runs (11 atoms, 72 k-points): 8 s (bands at 68 k-points) and 10 s (bands at 36 k-points) on 4 vCPUs (Intel Xeon).", "r²SCAN+SOC single point with band energies (11 atoms, 72 k-points, with a search for the band edges over many further k-points): 6 s on 16 vCPUs (AMD EPYC).", "Together these used 4.9 vCPU-minutes."]}}